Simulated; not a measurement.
{"formula": "Fe2Ni8Rh", "space_group": "C2/m", "property": "relaxed structure and formation energy", "method": {"name": "r²SCAN", "program": "dft", "known_error": "On magnetic metals in our tests, it missed measured formation enthalpies by 0.08 eV per atom and volumes by 2% on average. Its competing phases and elements may have used any of our builds. Put on one zero, their energies agreed within 0.13 meV per atom in nine of ten, but about one magnetic run in fifty ended in another state."}, "notes": ["A learned potential took the relaxation's first steps, and DFT finished it. No distortion of lower symmetry was looked for, except any that an order of spins or orbitals brings, so the crystal may be unstable against one.", "The hull is built from a list of measured and predicted phases of these elements, in the same method. Most of those were relaxed by a learned potential and then loosely by DFT, which in a few left the potential's cell as it was.", "In our tests the cohesive energies of 22 transition metals missed by 0.4 eV per atom on average, and a compound carries its elements' errors in proportion.", "The states at the Fermi level are averaged over about 0.1 eV.", "A label such as Ni1 counts that element's sites, in the structure's order.", "The formation energy is relative to ferromagnetic bcc Fe, ferromagnetic fcc Ni and fcc Rh.", "Our list of phases has no other structure of this formula, so none was compared.", "r²SCAN puts the magnetic metals Cr, Fe and Co too low in energy beside many of their compounds, so one that has been made can seem unstable, most of all where that element is among its competing phases. In our tests, the formation energies of CoSb, Co₂P, Zr₂Co, HfCo₂, FeGe, FeSi and Cr₃Si lay about 0.1 to 0.2 eV per atom above measured ones, but those of Pt's alloys with Cr or Fe (CrPt₃, FePt, FePt₃ and Fe₃Pt) lay about as far below.", "The calculation leaves out spin–orbit coupling, which is strong on Rh, and can change or remove the moments, and with them the order and any gap.", "r²SCAN can give a metal moments that are too large, or that the real one lacks, and can choose the wrong order."], "values": {"formation_energy_eV_per_atom": -0.07, "energy_above_hull_meV_per_atom": 29, "cohesive_energy_eV_per_atom": 4.8, "band_gap_eV": 0.0, "states_at_fermi_level_per_eV_per_atom": 0.86, "unenhanced_sommerfeld_coefficient_mJ_per_K2_per_mol_of_atoms": 2.04, "density_g_per_cm3": 9.28, "volume_Å3_per_atom": 11.13, "magnetic_order": "ferromagnetic", "kind_of_order_is_decided_in_this_method": true, "net_moment_μB_per_formula_unit": 12.57, "dimensions_of_bonding": 3, "is_polar": false, "nearest_neighbours_Å": {"Fe–Ni": 2.44, "Ni–Ni": 2.46, "Fe–Rh": 2.53}, "neighbours": {"Fe": "10 Ni at 2.44 to 2.57 Å and 2 Rh at 2.53 Å [cuboctahedron]", "Ni1": "9 Ni at 2.46 to 2.52 Å, 2 Fe at 2.52 Å and 1 Rh at 2.54 Å [cuboctahedron]", "Ni2": "3 Fe (1 at 2.44 and 2 at 2.53 Å), 8 Ni at 2.47 to 2.53 Å and 1 Rh at 2.54 Å [cuboctahedron]", "Ni3": "3 Fe at 2.47 Å and 9 Ni at 2.48 to 2.53 Å [cuboctahedron]", "Ni4": "8 Ni at 2.46 to 2.52 Å, 2 Rh at 2.54 Å and 2 Fe at 2.57 Å [cuboctahedron]", "Rh": "4 Fe at 2.53 Å and 8 Ni at 2.54 Å [cuboctahedron]"}, "shortest_distances_of_other_pairs_Å": {"Fe–Fe": 3.54, "Rh–Rh": 3.54}, "lowest_mixture_of_other_formulas": [{"formula": "Fe2Ni5Rh", "space_group": "Pbam", "share_of_atoms": 0.582, "formation_energy_eV_per_atom": -0.136, "structure_is_from": "Alexandria"}, {"formula": "FeNi8", "space_group": "I4/mmm", "share_of_atoms": 0.327, "formation_energy_eV_per_atom": -0.06, "structure_is_from": "Alexandria"}, {"formula": "Ni4Rh", "space_group": "I4/m", "share_of_atoms": 0.091, "formation_energy_eV_per_atom": -0.002, "structure_is_from": "Alexandria"}], "energy_above_that_mixture_meV_per_atom": 29}, "structure": {"cell": {"a": 12.772, "b": 3.538, "c": 5.619, "beta": 105.41}, "sites": [["Fe", "4i", 0.3602, 0, 0.8133], ["Ni", "4i", 0.0912, 0, 0.4598], ["Ni", "4i", 0.1837, 0, 0.9048], ["Ni", "4i", 0.2723, 0, 0.3651], ["Ni", "4i", 0.4528, 0, 0.2782], ["Rh", "2a", 0, 0, 0]], "relaxed_in": "r²SCAN", "before_relaxation": {"source": "a calculated one from the Alexandria database", "space_group": "C2/m", "cell": {"a": 12.886, "b": 3.573, "c": 5.662, "beta": 105.32}, "sites": [["Fe", "4i", 0.3599, 0, 0.8125], ["Ni", "4i", 0.0911, 0, 0.458], ["Ni", "4i", 0.1835, 0, 0.9054], ["Ni", "4i", 0.2719, 0, 0.3656], ["Ni", "4i", 0.4528, 0, 0.2768], ["Rh", "2a", 0, 0, 0]]}}, "run_times": {"relaxation_and_ground_state": ["The learned potential PET-OMat, first guess at the structure, which DFT may not use (11 atoms): 7 s on 4 vCPUs (AMD EPYC).", "r²SCAN single point, 2 runs (11 atoms): 13 s (280 k-points, light settings) and 19 s (80 k-points, spin-polarised) on 4 vCPUs (AMD EPYC).", "r²SCAN single point, 18 runs (spin-polarised): from 10 s (11 atoms, 280 k-points, light settings) to 62 s (22 atoms, 160 k-points, light settings) on 16 vCPUs, summing to 9.0 min.", "r²SCAN relaxation, 2 runs (spin-polarised, 5 steps): 19 s (11 atoms, 336 k-points) and 54 s (22 atoms, 168 k-points) on 16 vCPUs (AMD EPYC).", "r²SCAN single point, with its SCF unconverged (22 atoms, 144 k-points, spin-polarised, light settings): 6.2 min on 16 vCPUs (AMD EPYC).", "r²SCAN single point (22 atoms, 144 k-points, spin-polarised, light settings): 8.2 min on 32 vCPUs (Intel Xeon).", "r²SCAN single point with band energies, 2 runs (11 atoms, 800 k-points, bands at 241 k-points, spin-polarised): 35 to 42 s each on 16 vCPUs (AMD EPYC).", "Together these used 9.1 vCPU-hours."]}}